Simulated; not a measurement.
{"formula": "K2Ag2PuTe4", "space_group": "C2/m", "property": "band gap", "method": {"name": "HSE06, without phonons or spin–orbit coupling", "program": "dft", "known_error": "In our tests HSE06 left no gap in two magnets that are measured to have one of about 1 eV or more."}, "notes": ["The calculation keeps the crystal's symmetry, so it could miss a gap that needs orbitals or charges to order, or atoms to pair.", "The remaining notes are on the crystal's structure and ground state.", "A partly filled 5f shell has several states in r²SCAN, and a calculation can end in one that is up to 0.1 eV per atom above the lowest, with another gap and another ranking of the magnetic orders.", "The ground state's band edges weren't searched for again with spin–orbit coupling, so its gap with that may be too wide. The ground state's two gaps alone don't show whether spin–orbit coupling has inverted the bands.", "r²SCAN+rVV10 can choose the wrong magnetic order, or give one to a crystal that really has none."], "caution": "Some of these results are doubtful; see the notes after them.", "structure": {"cell": {"a": 16.191, "b": 4.457, "c": 8.362, "beta": 110.42}, "sites": [["K", "4i", 0.1327, 0, 0.5733], ["Ag", "4i", 0.3154, 0, 0.0129], ["Pu", "2a", 0, 0, 0], ["Te", "4i", 0.1987, 0, 0.2057], ["Te", "4i", 0.4881, 0, 0.2475]], "relaxed_in": "r²SCAN+rVV10", "starting_structure": "a calculated one from the Alexandria database"}, "values": {"band_gap_eV": 0.0}, "ground_state": {"method": "r²SCAN+rVV10", "program": "dft", "energy_above_hull_meV_per_atom": 0, "band_gap_eV": 0.11, "band_gap_with_spin_orbit_eV": 0.12, "magnetic_order": "antiferromagnetic"}, "notes_on_the_results": {"notes": ["HSE06 closes the semilocal gap, though in our runs on magnetic salts it nearly always widened so narrow a gap, so its electrons may have settled in another state.", "The remaining notes are on the crystal's structure and ground state.", "The ground state's moments on plutonium are the spins alone, without the orbital moments that spin–orbit coupling brings. The real moments on plutonium, and their order, may be quite different, or they may vanish."]}, "run_times": {"this_property": ["HSE06 single point with band energies, 2 runs (18 atoms, 18 k-points, bands at 6 k-points, spin-polarised): 43 to 50 min each on 32 vCPUs (Intel Xeon).", "PBEsol+U single point, 3 runs (18 atoms, 8 k-points, spin-polarised): 17 s to 8.8 min each on 4 vCPUs, summing to 9.7 min.", "PBEsol+U search for the lowest filling of the orbitals (18 atoms, 8 k-points, spin-polarised, light settings): 12 min on 4 vCPUs (Intel Xeon).", "HSE06 single point with band energies, with its SCF unconverged, 4 runs (18 atoms, 18 k-points, bands at 6 k-points, spin-polarised): 3.1 to 7.6 min each on 32 vCPUs, summing to 20 min.", "Together these used 61 vCPU-hours."]}}